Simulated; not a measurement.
{"formula": "C13H9BrN4", "space_group": "Cc", "property": "electric field gradients and quadrupole couplings", "method": {"name": "r²SCAN+rVV10", "program": "dft", "known_error": "In our tests on 74 crystals, 83 quadrupole couplings of various elements lay typically 10% from the measured ones, and within 25% four times in five, though small ones can be far off."}, "notes": ["The gradients are for atoms at rest. Vzz is the tensor's principal value of largest size. A coupling is the size of eQVzz/h, for the isotope's tabulated quadrupole moment Q (Stone, IAEA, INDC(NDS)-0833, 2021). A site's number counts its element's sites in the structure's order.", "Our tests had no ²H, and no ¹⁴N in a molecule. Where water or a CH₃, NH₃ or NH₄ group turns, a measured coupling is an average, and can be far smaller.", "The remaining notes are on the crystal's structure and ground state.", "In a crystal of molecules, the gap in r²SCAN+rVV10 was typically 35 to 45% narrower than by G₀W₀ in our tests."], "caution": "Some of these results are doubtful; see the notes after them.", "structure": {"cell": {"a": 10.846, "b": 10.996, "c": 9.693, "beta": 93.03}, "sites": [["C", "4a", 0, 0.0684, 0], ["C", "4a", 0.0168, 0.2754, 0.0799], ["C", "4a", 0.0314, 0.1515, 0.1047], ["C", "4a", 0.1906, 0.2966, 0.6129], ["C", "4a", 0.2096, 0.3901, 0.7078], ["C", "4a", 0.2168, 0.1764, 0.6464], ["C", "4a", 0.2535, 0.3619, 0.8411], ["C", "4a", 0.2604, 0.1483, 0.7794], ["C", "4a", 0.2776, 0.2412, 0.8756], ["C", "4a", 0.3928, 0.2225, 0.2129], ["C", "4a", 0.441, 0.2664, 0.3465], ["C", "4a", 0.4557, 0.3909, 0.3713], ["C", "4a", 0.4716, 0.1833, 0.4518], ["H", "4a", 0.0084, 0.0285, 0.5193], ["H", "4a", 0.0386, 0.3412, 0.1608], ["H", "4a", 0.0667, 0.1199, 0.2052], ["H", "4a", 0.1902, 0.4836, 0.6793], ["H", "4a", 0.2061, 0.105, 0.5699], ["H", "4a", 0.2675, 0.4327, 0.9177], ["H", "4a", 0.2835, 0.0554, 0.8063], ["H", "4a", 0.4314, 0.4549, 0.2894], ["H", "4a", 0.4591, 0.0868, 0.4334], ["N", "4a", 0.3213, 0.2114, 0.0114], ["N", "4a", 0.3359, 0.0971, 0.0537], ["N", "4a", 0.3551, 0.293, 0.1069], ["N", "4a", 0.3813, 0.1027, 0.1807], ["Br", "4a", 0.1253, 0.3323, 0.4317]], "relaxed_in": "r²SCAN+rVV10", "starting_structure": "a measured one from the Crystallography Open Database"}, "values": {"sites": {"C1": {"Vzz_1e21_V_per_m2": 2.99, "asymmetry": 0.08}, "C2": {"Vzz_1e21_V_per_m2": 2.89, "asymmetry": 0.18}, "C3": {"Vzz_1e21_V_per_m2": 3.03, "asymmetry": 0.15}, "C4": {"Vzz_1e21_V_per_m2": -3.5, "asymmetry": 0.69}, "C5": {"Vzz_1e21_V_per_m2": 2.49, "asymmetry": 0.19}, "C6": {"Vzz_1e21_V_per_m2": 2.66, "asymmetry": 0.24}, "C7": {"Vzz_1e21_V_per_m2": 2.69, "asymmetry": 0.25}, "C8": {"Vzz_1e21_V_per_m2": 2.91, "asymmetry": 0.32}, "C9": {"Vzz_1e21_V_per_m2": -3.13, "asymmetry": 0.56}, "C10": {"Vzz_1e21_V_per_m2": -2.09, "asymmetry": 0.58}, "C11": {"Vzz_1e21_V_per_m2": 2.14, "asymmetry": 0.85}, "C12": {"Vzz_1e21_V_per_m2": 2.92, "asymmetry": 0.15}, "C13": {"Vzz_1e21_V_per_m2": 3.15, "asymmetry": 0.13}, "H1": {"Vzz_1e21_V_per_m2": 2.86, "asymmetry": 0.07, "isotope": "2H", "quadrupole_coupling_size_MHz": 0.198, "highest_NQR_line_MHz": 0.151}, "H2": {"Vzz_1e21_V_per_m2": 2.93, "asymmetry": 0.06, "isotope": "2H", "quadrupole_coupling_size_MHz": 0.203, "highest_NQR_line_MHz": 0.155}, "H3": {"Vzz_1e21_V_per_m2": 2.87, "asymmetry": 0.06, "isotope": "2H", "quadrupole_coupling_size_MHz": 0.198, "highest_NQR_line_MHz": 0.152}, "H4": {"Vzz_1e21_V_per_m2": 2.88, "asymmetry": 0.07, "isotope": "2H", "quadrupole_coupling_size_MHz": 0.199, "highest_NQR_line_MHz": 0.153}, "H5": {"Vzz_1e21_V_per_m2": 2.85, "asymmetry": 0.06, "isotope": "2H", "quadrupole_coupling_size_MHz": 0.197, "highest_NQR_line_MHz": 0.151}, "H6": {"Vzz_1e21_V_per_m2": 2.86, "asymmetry": 0.05, "isotope": "2H", "quadrupole_coupling_size_MHz": 0.198, "highest_NQR_line_MHz": 0.151}, "H7": {"Vzz_1e21_V_per_m2": 2.84, "asymmetry": 0.07, "isotope": "2H", "quadrupole_coupling_size_MHz": 0.196, "highest_NQR_line_MHz": 0.15}, "H8": {"Vzz_1e21_V_per_m2": 2.85, "asymmetry": 0.05, "isotope": "2H", "quadrupole_coupling_size_MHz": 0.197, "highest_NQR_line_MHz": 0.151}, "H9": {"Vzz_1e21_V_per_m2": 2.84, "asymmetry": 0.06, "isotope": "2H", "quadrupole_coupling_size_MHz": 0.196, "highest_NQR_line_MHz": 0.15}, "N1": {"Vzz_1e21_V_per_m2": -5.63, "asymmetry": 0.69, "isotope": "14N", "quadrupole_coupling_size_MHz": 2.78, "highest_NQR_line_MHz": 2.57}, "N2": {"Vzz_1e21_V_per_m2": -9.11, "asymmetry": 0.61, "isotope": "14N", "quadrupole_coupling_size_MHz": 4.5, "highest_NQR_line_MHz": 4.07}, "N3": {"Vzz_1e21_V_per_m2": -8.8, "asymmetry": 0.7, "isotope": "14N", "quadrupole_coupling_size_MHz": 4.35, "highest_NQR_line_MHz": 4.02}, "N4": {"Vzz_1e21_V_per_m2": -9.38, "asymmetry": 0.26, "isotope": "14N", "quadrupole_coupling_size_MHz": 4.64, "highest_NQR_line_MHz": 3.78}, "Br": {"Vzz_1e21_V_per_m2": 73.3, "asymmetry": 0.07, "Vzz_axis": "towards a neighbouring C", "isotope": "79Br", "quadrupole_coupling_size_MHz": 547, "highest_NQR_line_MHz": 274}}}, "ground_state": {"method": "r²SCAN+rVV10", "program": "dft", "energy_above_hull_meV_per_atom": 318, "magnetic_order": "none"}, "notes_on_the_results": {"notes": ["Among the atoms of Br, Vzz lies along 2 different directions.", "By Löwdin's projections, Br's p orbital along the axis of Vzz holds 1.21 electrons, and the two across it 1.94 each on average. These counts move charge from anions to cations, so they compare only between sites with like neighbours, and to about 0.03 electron. In our tests such counts followed large changes of a gradient, but not always those of about 10%.", "Where the asymmetry is near 1, Vzz's sign and axis say little.", "The remaining notes are on the crystal's structure and ground state.", "Its volume ends 7% smaller than in the measured structure from which it began. The calculation leaves out thermal and zero-point expansion."]}, "run_times": {"this_property": ["r²SCAN+rVV10 single point with electric field gradients (54 atoms, 75 k-points): 25 s on 16 vCPUs (AMD EPYC).", "r²SCAN+rVV10 single point (54 atoms, 75 k-points): 41 s on 16 vCPUs (AMD EPYC).", "Together these used 18 vCPU-minutes."]}}